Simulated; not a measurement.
{"formula": "NbAg2Au8", "space_group": "C2/m", "property": "relaxed structure and formation energy", "method": {"name": "r²SCAN", "program": "our DFT code", "known_error": "On alloys and other crystals with few anions or none in our tests, it missed measured formation enthalpies by 0.05 eV per atom and volumes by 1.5% on average. Its competing phases and elements may have used any of our builds. Put on one zero, their energies agreed within 0.13 meV per atom in nine of ten, but about one magnetic run in fifty ended in another state."}, "notes": ["A learned potential took the relaxation's first steps, and DFT finished it. No distortion of lower symmetry was looked for, except any that an order of spins or orbitals brings, so the crystal may be unstable against one.", "The values with spin–orbit coupling rest on a further run, with no atom moved. All the others leave it out. In our tests on six compounds, our DFT code and VASP differed by 0.01 eV per atom on average in the coupling's effect on the formation energy.", "The hull is built from a list of measured and predicted phases of these elements, in the same method. Most of those were relaxed by a learned potential and then loosely by DFT, which in a few left the potential's cell as it was.", "In our tests the cohesive energies of 22 transition metals missed by 0.4 eV per atom on average, and a compound carries its elements' errors in proportion.", "The states at the Fermi level are averaged over about 0.1 eV.", "A label such as Au1 counts that element's sites, in the structure's order.", "The formation energy is relative to bcc Nb, fcc Ag and fcc Au.", "Our list of phases has no other structure of this formula, so none was compared."], "structure": {"cell": {"a": 14.781, "b": 4.1, "c": 6.594, "beta": 106.45}, "sites": [["Nb", "2a", 0, 0, 0], ["Ag", "4i", 0.2744, 0, 0.3646], ["Au", "4i", 0.0909, 0, 0.4468], ["Au", "4i", 0.1793, 0, 0.9092], ["Au", "4i", 0.3651, 0, 0.8188], ["Au", "4i", 0.455, 0, 0.2666]], "relaxed_in": "r²SCAN", "before_relaxation": {"source": "a calculated one from the Alexandria database", "space_group": "C2/m", "cell": {"a": 14.931, "b": 4.15, "c": 6.618, "beta": 106.11}, "sites": [["Nb", "2a", 0, 0, 0], ["Ag", "4i", 0.2744, 0, 0.3644], ["Au", "4i", 0.091, 0, 0.4478], ["Au", "4i", 0.1796, 0, 0.9102], ["Au", "4i", 0.3653, 0, 0.8191], ["Au", "4i", 0.4553, 0, 0.2673]]}}, "values": {"formation_energy_eV_per_atom": -0.055, "energy_above_hull_meV_per_atom": 34, "cohesive_energy_eV_per_atom": 3.65, "band_gap_eV": 0.0, "states_at_fermi_level_per_eV_per_atom": 0.32, "unenhanced_sommerfeld_coefficient_mJ_per_K2_per_mol_of_atoms": 0.75, "density_g_per_cm3": 16.33, "volume_Å3_per_atom": 17.42, "magnetic_order": "none", "formation_energy_with_spin_orbit_eV_per_atom": -0.067, "band_gap_with_spin_orbit_eV": 0.0, "states_at_fermi_level_with_spin_orbit_per_eV_per_atom": 0.31, "dimensions_of_bonding": 3, "is_polar": false, "nearest_neighbours_Å": {"Au–Au": 2.86, "Nb–Au": 2.87, "Ag–Au": 2.88}, "neighbours": {"Nb": "12 Au (6 at 2.87, 2 at 2.88 and 4 at 2.90 Å) [cuboctahedron]", "Ag": "10 Au at 2.88 to 2.94 Å and 2 Ag at 2.94 Å [cuboctahedron]", "Au1": "1 Nb at 2.87 Å, 8 Au at 2.88 to 2.99 Å and 3 Ag (2 at 2.88 and 1 at 2.91 Å) [cuboctahedron]", "Au2": "8 Au at 2.86 to 2.97 Å, 1 Nb at 2.88 Å and 3 Ag (1 at 2.93 and 2 at 2.94 Å) [cuboctahedron]", "Au3": "7 Au at 2.87 to 2.97 Å, 2 Nb at 2.87 Å and 3 Ag (1 at 2.91 and 2 at 2.92 Å) [cuboctahedron]", "Au4": "9 Au at 2.86 to 2.99 Å, 2 Nb at 2.90 Å and 1 Ag at 2.92 Å [cuboctahedron]"}, "lowest_mixture_of_other_formulas": [{"formula": "AgAu3", "space_group": "Pm-3m", "share_of_atoms": 0.727, "formation_energy_eV_per_atom": -0.06, "structure_is_from": "the Materials Project"}, {"formula": "NbAu2", "space_group": "P6/mmm", "share_of_atoms": 0.273, "formation_energy_eV_per_atom": -0.168, "structure_is_from": "the Materials Project"}], "energy_above_that_mixture_meV_per_atom": 34}, "notes_on_the_results": {"notes": ["No lower state came from starting with parallel or opposed spins. The first, coarse run had moments, which died in the relaxation."]}, "run_times": {"relaxation_and_ground_state": ["The learned potential PET-MAD, first guess at the structure, which DFT may not use (11 atoms): 19 s on 4 vCPUs (Intel Xeon).", "Our DFT code, r²SCAN single point, 5 runs (11 atoms): from 11 s (200 k-points, light settings) to 27 s (240 k-points, light settings) on 4 vCPUs (Intel Xeon), summing to 1.7 min.", "Our DFT code, r²SCAN single point, 8 runs: from 15 s (11 atoms, 200 k-points, spin-polarised, light settings) to 1.9 min (22 atoms, 100 k-points, spin-polarised, light settings) on 16 vCPUs, summing to 5.4 min.", "Our DFT code, r²SCAN relaxation, 2 runs (11 atoms, 200 k-points, spin-polarised, 7 steps): 40 to 46 s each on 16 vCPUs (Intel Xeon).", "Our DFT code, r²SCAN single point with band energies (11 atoms, 240 k-points, bands at 333 k-points): 11 s on 16 vCPUs (AMD EPYC).", "Our DFT code, r²SCAN single point with density of states (11 atoms, 135 k-points, 1,080-point k-mesh for the density of states): 15 s on 16 vCPUs (Intel Xeon).", "Our DFT code, r²SCAN+SOC single point with density of states (11 atoms, 135 k-points, 1,080-point k-mesh for the density of states): 3.4 min on 16 vCPUs (Intel Xeon).", "Together these used 3.0 vCPU-hours."]}}